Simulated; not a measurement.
{"formula": "Zr6In2S", "space_group": "Fm-3m", "property": "orbital make-up of the electronic states", "method": {"name": "r²SCAN, with Löwdin's projections of the states", "program": "our DFT code", "known_error": "In our tests on 61 crystals, our DFT code and VASP agreed within 0.05 eV on a centre and 1 point on a share nine times in ten, but another choice of orbitals often changes a share by 10 to 60% of itself, and typically moves a centre by 0.1 eV, or by 0.3 for an early metal's d and 0.7 for a metal's p."}, "notes": ["Our DFT code projects the states on free atoms' orbitals, made orthogonal by Löwdin's method, and our own script averages over energy, so counts and shares are approximate.", "A shell's centre is the mean energy of the middle 80% of its filled states, over all its element's atoms, and its marks are the means around their 10% and 90% points. Its count includes its share of the bonds, so a formally empty shell has one too.", "Energies are from the valence-band top, and states are counted down to −17 eV. A shell may have gaps between its marks, so its centre is a mean and needn't be a level. Weight in a distant band can pull a mark far out, and the centre too.", "The shares of the highest filled and the lowest empty state are means over any states that are degenerate with them. Those within 0.3 eV can differ, since a flatter band nearby can outweigh that state.", "The rest of the states lies in shells that aren't named, such as most elements' outer s, or in no orbital, as between the atoms. Most metals' empty p shells aren't projected on, so their neighbours' counts and shares take in part of that weight.", "These states are calculated without spin–orbit coupling, which would split In 5p.", "The remaining notes are on the crystal's structure and ground state.", "In an intermetallic compound, boride, carbide or silicide of a transition metal, the gap in r²SCAN can be too wide as well as too narrow."], "values": {"filled_shells": {"Zr 4d": {"electrons_per_atom": 3.1, "centre_eV": -1.52, "lower_mark_eV": -5.1, "upper_mark_eV": -0.3}, "In 5s": {"electrons_per_atom": 1.2, "centre_eV": -5.83, "lower_mark_eV": -6.8, "upper_mark_eV": -4.6}, "In 5p": {"electrons_per_atom": 2.5, "centre_eV": -2.02, "lower_mark_eV": -3.6, "upper_mark_eV": -1.0}, "S 3p": {"electrons_per_atom": 4.3, "centre_eV": -5.97, "lower_mark_eV": -6.6, "upper_mark_eV": -3.6}}, "shares_within_0.3_eV_of_the_valence_band_top_percent": {"Zr 4d": 87, "In 5p": 5, "S 3p": 2, "the rest": 7}, "shares_within_0.3_eV_of_the_conduction_band_bottom_percent": {"Zr 4d": 94, "the rest": 5}, "shares_of_the_highest_filled_state_percent": {"Zr 4d": 93, "the rest": 7}, "shares_of_the_lowest_empty_state_percent": {"Zr 4d": 93, "In 5p": 1, "the rest": 6}}, "structure": {"cell": {"a": 9.305}, "sites": [["Zr", "24e", 0.2671, 0, 0], ["In", "8c", 0.25, 0.25, 0.25], ["S", "4a", 0, 0, 0]], "relaxed_in": "r²SCAN", "starting_structure": "a calculated one from the Alexandria database"}, "ground_state": {"method": "r²SCAN", "program": "our DFT code", "energy_above_hull_meV_per_atom": 76, "magnetic_order": "none"}, "run_times": {"this_property": ["Our DFT code, r²SCAN single point with density of states (9 atoms, 6×6×6 k-mesh, 11×11×11 k-mesh for the density of states): 5 s on 16 vCPUs (AMD EPYC)."]}}